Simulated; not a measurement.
{"formula": "In2Se3", "space_group": "P6_1", "property": "Pockels effect", "method": {"name": "r²SCAN perturbation theory for χ⁽²⁾, the Raman tensors and the Born charges, and r²SCAN+rVV10 finite displacements for the vibrations at Γ, in a clamped cell at 0 K and at low optical frequency", "program": "The DFT code, with our own scripts for combining those by Veithen, Gonze and Ghosez's formula", "known_error": "In our tests on ten bulk crystals with gaps over 1.5 eV in r²SCAN, a main entry was typically 16% from the measured one and 0.6 to 1.3 times it, but three or four times off against films of AlN and GaN, and other entries were rougher."}, "notes": ["r is in Voigt's notation, with x along a and z along c. Symmetry gives the entries that aren't listed, and all change sign in the inverted crystal.", "Each largest value is over all polarisations of the light and directions of the field. The field's sense, which isn't given, is the one that makes r positive, and its parts' signs follow that.", "A field E changes the refractive index n by −n³rE/2.", "The remaining notes are on the crystal's structure and ground state.", "The gap in r²SCAN+rVV10 is typically 20 to 30% too narrow, by our tests."], "values": {"largest_r_pm_per_V": 3.52, "largest_n3r_pm_per_V": 61.1, "largest_n3r_over_the_permittivity_along_the_field_pm_per_V": 3.22, "of_the_largest_r": {"light_polarised": "along c", "field": "along c", "electrons_part_pm_per_V": 1.85, "ions_part_pm_per_V": 1.68, "clamped_permittivity_along_the_field": 19.0, "vibrations_that_give_most": [{"frequency_cm-1": 83, "part_pm_per_V": 1.16, "kinetic_energy": "77% on Se and 23% on In"}, {"frequency_cm-1": 147, "part_pm_per_V": 0.92, "kinetic_energy": "95% on Se"}, {"frequency_cm-1": 178, "part_pm_per_V": -0.5, "kinetic_energy": "82% on Se and 18% on In"}]}, "of_the_largest_n3r_over_the_permittivity": {"light_polarised": "at θ = 3° from z, at any φ", "field": "at θ = 21° from z and at the light's φ minus 177°", "refractive_index": 2.588, "r_pm_per_V": 3.3, "electrons_part_pm_per_V": 1.74, "ions_part_pm_per_V": 1.56, "clamped_permittivity_along_the_field": 17.8, "vibrations_that_give_most": [{"frequency_cm-1": 83, "part_pm_per_V": 1.08, "kinetic_energy": "77% on Se and 23% on In"}, {"frequency_cm-1": 147, "part_pm_per_V": 0.86, "kinetic_energy": "95% on Se"}]}, "r_pm_per_V": {"r33": 3.52, "r13": -1.95, "r51": -0.73, "r41": 0.04}, "electrons_parts_pm_per_V": {"r33": 1.85, "r13": -0.54, "r51": -0.55, "r41": 0.0}, "ions_parts_pm_per_V": {"r33": 1.68, "r13": -1.41, "r51": -0.18, "r41": 0.04}, "refractive_indices_for_light_polarised": {"across c": 2.62, "along c": 2.588}}, "structure": {"cell": {"a": 7.192, "c": 19.346}, "sites": [["In", "6a", 0.0096, 0.3109, 0], ["In", "6a", 0.0167, 0.6717, 0.1389], ["Se", "6a", 0.0305, 0.6643, 0.3514], ["Se", "6a", 0.0418, 0.6946, 0.0029], ["Se", "6a", 0.0748, 0.346, 0.1462]], "relaxed_in": "r²SCAN+rVV10", "starting_structure": "a measured one from the Crystallography Open Database"}, "ground_state": {"method": "r²SCAN+rVV10", "program": "dft", "energy_above_hull_meV_per_atom": 0, "magnetic_order": "none"}, "notes_on_the_results": {"notes": ["The electrons' response keeps r²SCAN's own gap, which is about 1.5 eV on its k-mesh, though a mesh can miss the band edges. The cell is clamped, as above its acoustic resonances, so the part that a piezoelectric strain adds is left out.", "The product n³r is largest for about the same light and field as r."]}, "run_times": {"this_property": ["r²SCAN DFPT Raman tensors and χ⁽²⁾ with their ground state (30 atoms, 32 k-points, 108-point k-mesh for the density and further k-points of its own for the field's response): 13 min on 16 vCPUs (AMD EPYC).", "r²SCAN+rVV10 finite-difference Γ-point phonons with their ground state (30 atoms, 32 k-points): 9.2 min on 16 vCPUs (AMD EPYC).", "r²SCAN DFPT permittivity and Born charges with their ground state (30 atoms, 32 k-points, further k-points of its own for the field's response): 3.5 min on 16 vCPUs (AMD EPYC).", "Together these used 6.9 vCPU-hours."]}}